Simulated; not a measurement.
{"formula": "UB4", "space_group": "P4/mbm", "property": "relaxed structure and ground state", "method": {"name": "r²SCAN0", "program": "dft", "in_general": "The crystal is relaxed with density functional theory in a plane-wave PAW code, using r²SCAN0, a hybrid of r²SCAN with a quarter of exact exchange, with spin. DFT starts from a learned potential's guess (PET-MAD or PET-OMat) where that lies near the starting structure, and from the starting structure too where the guess goes far. A few collinear magnetic orders are tried wherever a moment survives, and the relaxation keeps the starting symmetry unless such an order lowers it. All this is at 0 K, for perfectly ordered crystals, without zero-point energy, spin–orbit coupling, a Hubbard U or long-range dispersion forces. Here r²SCAN relaxes each crystal first and searches its magnetic orders. r²SCAN0 then relaxes it again on a coarser k-mesh, and its energy is corrected to the usual mesh by the change that r²SCAN shows between the two. In HSE06, where we tested it, that leaves an error of about 2 meV per atom in an insulator, and up to 20 in a metal. Where both functionals give a crystal no moments and a gap of over 0.15 eV, and r²SCAN shows that the coarser mesh displaces its structure, that is corrected in the same way.", "caveats": ["Elemental U has several states of the f electrons in r²SCAN0, and we haven't checked that the lowest is found. So a formation energy is less sure than usual.", "The moments on uranium are the spins alone, without the orbital moment, which opposes the spin and is usually as large or larger. The real moments on uranium, and their order, may be quite different, and in many such metals they vanish."]}, "notes": ["The moments on uranium are the spins alone, without the orbital moment, which opposes the spin and is usually as large or larger. The real moments on uranium, and their order, may be quite different, and in many such metals they vanish.", "Uranium has no stable isotope, so this crystal is radioactive.", "r²SCAN0 began from r²SCAN's result, and ran on a coarser k-mesh. Its energy is corrected to the usual mesh by the change that r²SCAN shows between the two, which in a metal leaves it uncertain by 5 to 20 meV per atom.", "Elemental U has several states of the f electrons in r²SCAN0, and we haven't checked that the lowest is found. So a formation energy is less sure than usual."], "caution": "Some of these results are doubtful; see the notes after them.", "values": {"volume_Å3_per_atom": 10.28, "density_g_per_cm3": 9.09, "formation_energy_eV_per_atom": -0.784, "band_gap_eV": 0.0, "magnetic_order": "antiferromagnetic", "net_spin_moment_μB_per_formula_unit": 0.0, "largest_atomic_spin_moment_μB": 2.25}, "structure": {"cell": {"a": 7.142, "c": 4.03}, "sites": [["U", "4g", 0.1861, 0.6861, 0], ["B", "4e", 0, 0, 0.2021], ["B", "4h", 0.4116, 0.9116, 0.5], ["B", "8j", 0.0381, 0.1757, 0.5]], "relaxed_in": "r²SCAN0", "starting_structure": "a measured one from the Crystallography Open Database", "before_relaxation": {"space_group": "P4/mbm", "cell": {"a": 7.08, "c": 3.978}, "sites": [["U", "4g", 0.19, 0.69, 0], ["B", "4e", 0, 0, 0.213], ["B", "4h", 0.414, 0.914, 0.5], ["B", "8j", 0.042, 0.174, 0.5]]}}, "measured": ["Measured at an unlisted temperature: a = 7.080 Å and c = 3.978 Å (Blum and Bertaut, Acta Crystallographica, 1954; COD 1008113). The relaxed volume is 3.1% larger. In the measured cell, the relaxed fractional coordinates put every atom within 0.05 Å of its measured place."], "notes_on_the_results": {"notes": ["Relaxed UB₄: space group P4/mbm, 20 atoms in the primitive cell, 10.28 Å³ per atom, 9.09 g/cm³", "Neighbours: U has 18 B at 2.73 to 3.04 Å and 5 U (4 at 3.69 and 1 at 3.76 Å). B1 has 5 B (1 at 1.63 and 4 at 1.76 Å) and 4 U at 2.73 Å. B2 has 3 B (2 at 1.72 and 1 at 1.79 Å) and 6 U (4 at 2.90 and 2 at 3.04 Å). B3 has 5 B (1 at 1.72, 2 at 1.76 and 2 at 1.82 Å) and 4 U (2 at 2.76 and 2 at 2.82 Å).", "Formation energy: −0.784 eV per atom, from α-U (space group Cmcm) and α-rhombohedral B (space group R-3m).", "Magnetism: antiferromagnetic, with no net moment. Spins are opposed in half of the U–U pairs at 3.69 Å and in all at 3.76 Å. The spins form alternating (100) layers, 0.9 to 2.7 Å apart. The moments within atomic spheres, whose radii are about 0.4 of each atom's shortest bond and so grow with it, are U ±2.25; B3 ±0.04 and 0.00 μB. This order is the lowest that a search in r²SCAN found from 12 collinear starts. In r²SCAN itself, the best order with opposed spins lies 47 meV per U below parallel spins.", "A second start, with a U on the open shells, didn't converge in at least one of the states that were compared. So a lower state may have been missed, which can lie 0.2 eV per atom below this one.", "This state strains the crystal by up to 0.4% and shifts atoms by up to 0.02 Å, which is averaged out in the structure above.", "r²SCAN had relaxed the crystal to 10.10 Å³ per atom.", "Band gap (r²SCAN0): none, so it is a metal."]}, "run_times": {"this_calculation": ["r²SCAN single point, 5 runs (20 atoms): from 21 s (160 k-points, light settings) to 5.4 min (54 k-points, spin-polarised) on 4 vCPUs, summing to 8.6 min.", "r²SCAN single point, 16 runs (spin-polarised): from 17 s (20 atoms, 160 k-points, light settings) to 5.8 min (20 atoms, 450 k-points) on 16 vCPUs, summing to 20 min.", "r²SCAN relaxation, 4 runs (20 atoms, spin-polarised): from 97 s (192 k-points, 7 steps) to 8.1 min (180 k-points, 7 steps) on 16 vCPUs (AMD EPYC), summing to 19 min.", "r²SCAN0 single point, with its SCF unconverged, 4 runs (20 atoms, 54 k-points, spin-polarised): 90 s to 2.9 min each on 16 vCPUs, summing to 8.8 min.", "PBEsol+U single point, 4 runs (20 atoms, 12 k-points, spin-polarised): 13 to 56 s each on 4 vCPUs (Intel Xeon), summing to 2.0 min.", "PBEsol+U search for the lowest filling of the orbitals, 2 runs (20 atoms, 12 k-points, spin-polarised, light settings): 28 to 34 s each on 4 vCPUs.", "r²SCAN0 single point, 2 runs (20 atoms, 54 k-points, spin-polarised): 3.5 to 18 min each on 16 vCPUs (AMD EPYC).", "r²SCAN0 relaxation, 2 runs (20 atoms, 54 k-points, spin-polarised): 13 min (6 steps) and 46 min (8 steps) on 16 vCPUs.", "Together these used 35 vCPU-hours."]}}